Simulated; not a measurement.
{"material": "amorphous Ta₀.₉Hf₀.₁O₂.₄₅ on Ge", "family": "amorphous insulators on silicon, germanium and other cubic channels", "design": {"channel": "Ge", "host": "Ta", "guest": "Hf", "share": 0.1, "nitrogen": 0}, "what": "one cell of amorphous Ta₀.₉Hf₀.₁O₂.₄₅", "formula": "Hf3Ta26O71", "method": "Quenched from the melt with the learned potential PET-MAD, which also gave the vibrations, and relaxed with its cell in r²SCAN (our DFT code). The gap with vibrations is from one snapshot, so its difference from the gap at rest is noisy. A gap is at Γ. It passes over one filled level for every 20 anions, and up to as many empty ones that are spread over fewer than ten atoms. The optical permittivity is from r²SCAN in VASP.", "check_against_measurements": {"summary": "This method failed its check, against internal photoemission from one group on 12 channels and photoemission from seven groups on silicon. Between channels, a change in the insulator's conduction edge over the channel's valence edge was 0.68 eV off (root mean square), where 0.5 was allowed and predicting no change gives 0.70. A change of insulator was 0.69 eV off for electrons, against 0.64, and 0.87 for holes, against 0.92. Without silica, both were about twice as far off as predicting no change. Against internal photoemission, the conduction edges of insulators other than silica lay 0.5 eV too low on silicon, on average, and 0.5 eV too high on germanium. Barriers for holes were 0.7 eV too high on average, and Al₂O₃'s and HfO₂'s on silicon 0.9 to 2.3 eV too high. Nine of the alloy channels weren't compared, SiGe among them. The channel's gap, which the barrier for electrons subtracts, is unchecked, as are the density, the permittivity and the bonds.", "properties": {}}, "caveats": ["By our own rule, a cell is partly crystallised if its cations' strongest Bragg peak is over half a perfect crystal's. Glassy ones have 0.15 to 0.4 of it, and some lie between.", "The hybrid's gaps of these glasses can miss those of real films by about 2 eV either way. Silica's is 9.9 eV against a measured 8.9 (Afanas'ev and Stesmans, 2000)."], "quench_ps": 14.1, "partly_crystallised": false, "density_g_cm3": 6.54, "optical_permittivity_zz": 3.819, "gap_ev": {"r2scan": 3.907, "hse06": 4.975, "dielectric_dependent_pbe0": 5.853, "dielectric_dependent_pbe0_with_vibrations": 5.679}, "cations": {"Hf": {"anions_around": 5.333, "median_bond_angstrom": 2.032}, "Ta": {"anions_around": 5.385, "median_bond_angstrom": 1.942}}, "largest_force_left_ev_angstrom": 0.059, "structure_from_learned_potential": {"lattice_angstrom": [[11.689, 0.0, 0.0], [0.0, 11.689, 0.0], [0.0, 0.0, 11.689]], "sites_fractional": [["O", 0.283, 0.4839, 0.1777], ["O", 0.1178, 0.7747, 0.0533], ["O", 0.991, 0.3472, 0.3418], ["Hf", 0.0602, 0.1918, 0.33], ["Ta", 0.6477, 0.5023, 0.2631], ["O", 0.7416, 0.6073, 0.5631], ["O", 0.9452, 0.6165, 0.9676], ["Ta", 0.6486, 0.0929, 0.9484], ["O", 0.3585, 0.692, 0.3439], ["O", 0.8634, 0.7847, 0.4459], ["Ta", 0.776, 0.0687, 0.4616], ["O", 0.4354, 0.0264, 0.1126], ["O", 0.6743, 0.6161, 0.8334], ["Ta", 0.066, 0.9109, 0.1704], ["O", 0.7238, 0.1913, 0.8395], ["O", 0.0558, 0.0545, 0.2296], ["O", 0.608, 0.7759, 0.4804], ["O", 0.1983, 0.6001, 0.9435], ["O", 0.6633, 0.044, 0.1022], ["O", 0.9099, 0.4318, 0.5561], ["Ta", 0.5619, 0.0001, 0.2244], ["Ta", 0.5313, 0.288, 0.1525], ["O", 0.3698, 0.799, 0.5261], ["O", 0.9137, 0.548, 0.7554], ["O", 0.4973, 0.8272, 0.7454], ["O", 0.1462, 0.5556, 0.7308], ["O", 0.7513, 0.3684, 0.6971], ["O", 0.8, 0.7801, 0.71], ["Ta", 0.3109, 0.0999, 0.0419], ["O", 0.9174, 0.1026, 0.406], ["Ta", 0.0963, 0.202, 0.8412], ["O", 0.4368, 0.9345, 0.319], ["Ta", 0.2665, 0.4946, 0.8336], ["O", 0.3489, 0.0788, 0.8939], ["Hf", 0.9128, 0.6884, 0.3062], ["Ta", 0.0281, 0.4486, 0.7026], ["Ta", 0.404, 0.947, 0.7968], ["O", 0.4834, 0.4331, 0.2212], ["O", 0.5383, 0.1713, 0.2548], ["Ta", 0.2209, 0.3596, 0.0982], ["O", 0.6765, 0.3655, 0.1759], ["O", 0.3023, 0.3961, 0.9545], ["Ta", 0.529, 0.6747, 0.8009], ["Ta", 0.0564, 0.462, 0.4319], ["Ta", 0.3116, 0.8603, 0.3799], ["Ta", 0.7459, 0.4515, 0.5521], ["O", 0.176, 0.1664, 0.6984], ["O", 0.1867, 0.8553, 0.2761], ["O", 0.8869, 0.0639, 0.7201], ["O", 0.5225, 0.636, 0.6423], ["O", 0.9565, 0.1574, 0.9116], ["O", 0.6063, 0.8441, 0.1863], ["O", 0.5336, 0.5746, 0.3654], ["O", 0.7199, 0.4252, 0.3949], ["O", 0.9661, 0.2835, 0.7324], ["O", 0.5721, 0.2286, 0.006], ["O", 0.7782, 0.9885, 0.9201], ["Ta", 0.3573, 0.5121, 0.3258], ["Ta", 0.6338, 0.7384, 0.0671], ["O", 0.2787, 0.8564, 0.8531], ["O", 0.7694, 0.612, 0.2669], ["Ta", 0.8145, 0.2217, 0.7138], ["O", 0.1621, 0.1884, 0.4609], ["O", 0.1963, 0.5044, 0.3693], ["O", 0.4056, 0.5867, 0.8419], ["O", 0.1672, 0.2577, 0.2118], ["O", 0.5453, 0.0112, 0.8653], ["O", 0.7704, 0.7534, 0.9922], ["O", 0.1813, 0.2095, 0.9811], ["O", 0.939, 0.8398, 0.2292], ["O", 0.1085, 0.0236, 0.8443], ["O", 0.0833, 0.4345, 0.0607], ["O", 0.3464, 0.4151, 0.7054], ["O", 0.5259, 0.7596, 0.9541], ["O", 0.9878, 0.6038, 0.4329], ["O", 0.9921, 0.8363, 0.8415], ["O", 0.2085, 0.9745, 0.0574], ["O", 0.0313, 0.6194, 0.2045], ["Ta", 0.132, 0.8762, 0.9236], ["Ta", 0.0735, 0.5998, 0.0501], ["O", 0.3659, 0.2483, 0.11], ["O", 0.3725, 0.5446, 0.5096], ["O", 0.6735, 0.0292, 0.3463], ["O", 0.7565, 0.9478, 0.5581], ["Ta", 0.925, 0.9985, 0.8644], ["O", 0.1262, 0.3691, 0.8231], ["Ta", 0.4736, 0.6814, 0.493], ["Ta", 0.2611, 0.1214, 0.5692], ["O", 0.358, 0.013, 0.6659], ["Hf", 0.8374, 0.6776, 0.8424], ["O", 0.6105, 0.5921, 0.1203], ["O", 0.3792, 0.3701, 0.4005], ["O", 0.748, 0.191, 0.563], ["O", 0.2553, 0.9848, 0.4688], ["Ta", 0.4174, 0.3892, 0.563], ["O", 0.3818, 0.2232, 0.5647], ["O", 0.9982, 0.9535, 0.0214], ["O", 0.12, 0.4091, 0.5696], ["Ta", 0.7543, 0.7783, 0.555], ["O", 0.5728, 0.4057, 0.5712]]}, "structure_after_r2scan": {"lattice_angstrom": [[11.593, -0.245, -0.12], [-0.245, 11.762, -0.077], [-0.12, -0.077, 11.879]], "sites_fractional": [["O", 0.2815, 0.4813, 0.1815], ["O", 0.1137, 0.7766, 0.0487], ["O", 0.987, 0.3396, 0.3472], ["Hf", 0.0594, 0.1892, 0.327], ["Ta", 0.6479, 0.505, 0.2672], ["O", 0.7464, 0.6029, 0.5615], ["O", 0.9496, 0.6107, 0.9615], ["Ta", 0.6434, 0.1027, 0.9533], ["O", 0.3554, 0.6892, 0.3481], ["O", 0.8858, 0.7737, 0.4532], ["Ta", 0.7745, 0.067, 0.4575], ["O", 0.4369, 0.0333, 0.102], ["O", 0.6768, 0.6205, 0.8279], ["Ta", 0.065, 0.9059, 0.17], ["O", 0.7189, 0.1951, 0.844], ["O", 0.063, 0.0468, 0.2346], ["O", 0.6214, 0.7698, 0.4723], ["O", 0.2062, 0.5998, 0.9497], ["O", 0.6688, 0.0675, 0.108], ["O", 0.9107, 0.4307, 0.556], ["Ta", 0.5617, 0.0072, 0.2158], ["Ta", 0.5287, 0.29, 0.1532], ["O", 0.3858, 0.8098, 0.518], ["O", 0.9134, 0.5486, 0.751], ["O", 0.488, 0.8307, 0.7532], ["O", 0.146, 0.5557, 0.7398], ["O", 0.7531, 0.3615, 0.6945], ["O", 0.8033, 0.7786, 0.7058], ["Ta", 0.3091, 0.1042, 0.0351], ["O", 0.9127, 0.1064, 0.3969], ["Ta", 0.095, 0.2, 0.8354], ["O", 0.4333, 0.9328, 0.303], ["Ta", 0.2678, 0.4939, 0.8381], ["O", 0.3435, 0.0837, 0.8889], ["Hf", 0.9283, 0.6843, 0.3099], ["Ta", 0.026, 0.4468, 0.7041], ["Ta", 0.3962, 0.9495, 0.7967], ["O", 0.4816, 0.4304, 0.2248], ["O", 0.535, 0.1759, 0.254], ["Ta", 0.2163, 0.3593, 0.0958], ["O", 0.6758, 0.3731, 0.1773], ["O", 0.3046, 0.4004, 0.9585], ["Ta", 0.5327, 0.6801, 0.7982], ["Ta", 0.0566, 0.4535, 0.4387], ["Ta", 0.3139, 0.8597, 0.3755], ["Ta", 0.7437, 0.4487, 0.5538], ["O", 0.1691, 0.1591, 0.6943], ["O", 0.1842, 0.848, 0.2732], ["O", 0.8728, 0.0584, 0.73], ["O", 0.527, 0.6502, 0.6401], ["O", 0.9558, 0.1576, 0.9109], ["O", 0.6144, 0.8594, 0.1713], ["O", 0.532, 0.5762, 0.3652], ["O", 0.7082, 0.4218, 0.4008], ["O", 0.9638, 0.2784, 0.7312], ["O", 0.564, 0.2349, 0.0059], ["O", 0.7682, 0.9935, 0.9305], ["Ta", 0.3582, 0.5069, 0.3294], ["Ta", 0.644, 0.7424, 0.0659], ["O", 0.2682, 0.859, 0.8518], ["O", 0.7817, 0.6039, 0.2799], ["Ta", 0.8078, 0.2163, 0.7166], ["O", 0.1609, 0.1843, 0.4588], ["O", 0.1983, 0.488, 0.3736], ["O", 0.4095, 0.5875, 0.8369], ["O", 0.157, 0.26, 0.2057], ["O", 0.5389, 0.0149, 0.8707], ["O", 0.7803, 0.7508, 0.9908], ["O", 0.1809, 0.2108, 0.9759], ["O", 0.9368, 0.8351, 0.2295], ["O", 0.0995, 0.0229, 0.8457], ["O", 0.0808, 0.4329, 0.0557], ["O", 0.3414, 0.4169, 0.7067], ["O", 0.5351, 0.7558, 0.9536], ["O", 0.005, 0.5985, 0.4308], ["O", 0.979, 0.8339, 0.8461], ["O", 0.2058, 0.9777, 0.0548], ["O", 0.0378, 0.6207, 0.1994], ["Ta", 0.1243, 0.8795, 0.9239], ["Ta", 0.0772, 0.5981, 0.0477], ["O", 0.3601, 0.2503, 0.112], ["O", 0.3762, 0.5458, 0.5118], ["O", 0.6626, 0.0304, 0.3476], ["O", 0.774, 0.9409, 0.5433], ["Ta", 0.914, 0.9985, 0.8728], ["O", 0.1282, 0.3667, 0.8206], ["Ta", 0.4776, 0.6858, 0.4903], ["Ta", 0.2582, 0.1177, 0.5678], ["O", 0.3526, 0.0136, 0.6661], ["Hf", 0.8447, 0.6792, 0.8386], ["O", 0.6163, 0.6032, 0.1337], ["O", 0.382, 0.3694, 0.4053], ["O", 0.7451, 0.179, 0.5674], ["O", 0.2609, 0.9845, 0.4627], ["Ta", 0.4134, 0.3932, 0.5683], ["O", 0.3776, 0.225, 0.5684], ["O", 0.993, 0.9526, 0.0239], ["O", 0.1212, 0.4089, 0.5776], ["Ta", 0.7681, 0.7728, 0.5507], ["O", 0.5701, 0.4116, 0.5831]]}, "run_times": ["r²SCAN and HSE06 on the channel's crystal in our DFT code (8 atoms): 44 s on 16 vCPUs (Intel Xeon).", "melt, quench and vibrations of the glass with PET-MAD, 6 runs (100 atoms): 1,590 to 1,985 s each on 4 vCPUs (AMD EPYC).", "r²SCAN relaxation of the glass in our DFT code, 6 runs (100 atoms): 165 to 435 s each on 16 vCPUs (AMD EPYC, Intel Xeon).", "levels of the glass in our DFT code, once with HSE06 and twice with dielectric-dependent PBE0, 6 runs (100 atoms): 236 to 501 s each on 16 vCPUs (AMD EPYC).", "melt and quench of the insulator on the channel with PET-MAD, 10 runs (218 atoms): 527 to 1,132 s each on 16 vCPUs (AMD EPYC, Intel Xeon).", "r²SCAN relaxation of the stack in our DFT code, 10 runs (218 atoms): 259 to 676 s each on 16 vCPUs (AMD EPYC, Intel Xeon)."]}